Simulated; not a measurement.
{"formula": "Pb3GeO5", "space_group": "P2_1", "property": "point defect", "of": {"defect": "interstitial Pb"}, "method": {"name": "r²SCAN supercell at one k-point, searched from several starting structures in PBEsol, corrected for its size, and set against HSE06's band edges", "program": "VASP 6.6.1, with our DFT code for the band edges and the permittivity, and pydefect 0.10.1 for the correction"}, "notes": ["Charges from +4 to −2 were calculated, in a supercell of 72 atoms whose images lie 11.1 Å apart. There, at one mean-value k-point, away from Γ, VASP relaxed 16 defect structures with PBEsol, and then, with r²SCAN, the best at each charge that the defect held. A relaxation stops, often at its first step in the second functional, once it is predicted to gain under 4 meV more in the first or 8 meV in the second, and that gain is counted. One that runs out of steps may have up to 50 meV left. The size correction (after Kumagai and Oba) uses a static permittivity of 12 to 28 by axis.", "The band edges are HSE06's, by our DFT code, 3.3 eV apart. Aligned by the mean electrostatic potential, HSE06's valence-band top lies 0.41 eV below r²SCAN's, and its conduction-band bottom 0.14 eV above r²SCAN's, whose gap is 2.76 eV with the supercell's settings. These values leave out spin–orbit coupling, which narrows the ground state's gap by 0.17 eV. Unless it is said below, a deep level stays put while those edges move, so its depth changes by that edge's shift.", "Each charge's spin was chosen at a k-point that splits degenerate levels, and in PBEsol unless another came close there, so a higher one may be the true one. Only its likeliest places were calculated, so a lower one may have been missed. Only the nearest neighbours are listed, so longer bonds may be left out.", "The remaining notes are on the crystal's structure and ground state.", "The gap in r²SCAN is typically 20 to 30% too narrow, by our tests.", "With spin–orbit coupling a gap in r²SCAN is usually too narrow, so it needn't be nearer the real one than the gap without."], "caution": "Some of these results are doubtful; see the notes after them.", "structure": {"cell": {"a": 5.314, "b": 10.552, "c": 5.543, "beta": 93.17}, "sites": [["Pb", "2a", 0.0058, 0, 0.019], ["Pb", "2a", 0.0146, 0.7332, 0.4953], ["Pb", "2a", 0.476, 0.2487, 0.0526], ["Ge", "2a", 0.4758, 0.0082, 0.5536], ["O", "2a", 0.1248, 0.6936, 0.8933], ["O", "2a", 0.2, 0.5434, 0.4029], ["O", "2a", 0.3332, 0.0691, 0.8109], ["O", "2a", 0.3296, 0.0904, 0.3058], ["O", "2a", 0.4265, 0.8446, 0.5323]], "relaxed_in": "r²SCAN", "starting_structure": "a measured one from the Crystallography Open Database"}, "values": {"stable_charges": null, "transition_levels": null, "formation_energy_with_fermi_level_at_valence_band_top_eV": null, "formation_energy_with_fermi_level_in_mid_gap_eV": null}, "ground_state": {"method": "r²SCAN", "program": "our DFT code", "energy_above_hull_meV_per_atom": 0, "magnetic_order": "none"}, "notes_on_the_results": {"notes": ["The defect's levels aren't settled, since at a charge of −1 and −2 the whole cell rearranged. Started from the same rearrangement, the perfect supercell gains nothing that matters in PBEsol, so the rearrangement is the defect's own, and reaches too far for this cell.", "The study goes on without counting those runs of the defect, so none of the numbers below is settled. That leaves no calculated state at a charge of −1 and −2, though one there may be stable. It may lie far lower, so any formation energy below may be far too high, and any charge beyond those that were calculated is a guess. As the Fermi level rises through the gap, the defect's charge goes from +4 to +3, then +2, then +1, then 0. (+4/+3) lies 0.29 eV above the valence-band top and 3.01 eV below the conduction-band bottom. (+3/+2) lies 0.39 eV above the valence-band top and 2.91 eV below the conduction-band bottom. (+2/+1) lies 2.14 eV above the valence-band top and 1.17 eV below the conduction-band bottom. (+1/0) lies 2.33 eV above the valence-band top and 0.97 eV below the conduction-band bottom.", "At a charge of +2, it has 5 O at 2.33 to 2.74 Å and 1 Ge at 2.78 Å, and one Pb atom has moved 0.8 Å away from it. At a charge of +1, with one unpaired electron and 51% of the atoms' spin on two Pb, it has 4 O at 2.30 to 2.75 Å, and one O atom has moved 1.3 Å away from it. At a charge of +3, with one unpaired electron and 62% of the atoms' spin on two Pb and three O, it has 5 O at 2.31 to 2.69 Å and 1 Ge at 2.78 Å, and one Pb atom has moved 0.8 Å away from it. At a charge of +4, it has 4 O at 2.13 to 2.37 Å, and one Ge atom has moved 1.6 Å away from it. At a charge of 0, it has 4 O at 2.33 to 2.72 Å, and one O atom has moved 1.4 Å away from it.", "Formation energy, not settled: 2.17 eV with the Fermi level in mid-gap (−1.81 eV at the valence-band top and 3.34 eV at the conduction-band bottom), under the conditions of growth that favour the defect most, with a chemical potential, counted from the element at 0 K, of 0.00 eV for Pb, in equilibrium with elemental Pb. Under the conditions that favour it least, it costs 1.41 eV more. Where the energy is below zero, the defect would form until it had moved the Fermi level.", "At a charge of +1 the defect can capture a hole from the valence-band top, which frees 2.14 eV. Its luminescence isn't settled, since its levels aren't, so these numbers are only for information. The atoms then rearrange, by 86.4 amu^½ Å in mass-weighted distance, and give 0.72 eV to phonons, so the emission peaks at 1.42 eV. Of that relaxation, 0.28 eV is the correction for the cell's size, mostly for the ions' polarisation beyond it. The motion and its forces are only those within the cell. An atom moves by 1.5 Å or more, so that distance is too long if a like site lies nearer. By the forces that set off that motion, the phonons' mean energy is 33 meV, and so the Huang–Rhys factor is 22. That makes the band 0.36 eV wide at half its height in the cold, and 0.48 eV at 300 K. The two states' parabolas cross 0.70 eV up, which is the classical barrier to capture without light. Any error in HSE06's gap passes into these energies.", "At a charge of 0, −1 and −2 at least one starting structure didn't settle, or rearranged the whole cell, and is left out. That near the valence-band top, and at so high a charge, (+4/+3) may not lie in the gap at all, given the error of the correction for the cell's size.", "These further numbers aren't settled. States at a charge of −1 and −2 aren't counted, since the whole cell rearranged. If they are counted, then by r²SCAN's own states, at +4, +3, +2, +1, 0, −1 and −2, (0/−1) lies 0.41 eV below the conduction-band bottom, and (−1/−2) lies 0.22 eV below the conduction-band bottom.", "The remaining notes are on the crystal's structure and ground state.", "Learned potentials relaxed some other structures of this formula and put them higher, and DFT didn't calculate them, so one may still be lower."], "on_the_method": {"known_error": "This sort of defect wasn't checked systematically, but donors' levels deeper than 0.1 eV were 0.4 eV from measured ones on average, and anion vacancies' 0.6 eV; formation energies were 0.5 eV off for Schottky and Frenkel pairs, nearly all in halides, and a like calculation of neutral oxygen vacancies was 0.8 eV off."}}, "run_times": {"this_property": ["Our DFT code, r²SCAN single point (18 atoms, 36 k-points): 20 s on 4 vCPUs (Intel Xeon 6975P-C).", "Our DFT code, HSE06 single point with band energies (18 atoms, 45 k-points, bands at 2 k-points): 2.7 min on 16 vCPUs (AMD EPYC).", "Our DFT code, r²SCAN single point with band energies (18 atoms, 64 k-points, bands at 4 k-points): 16 s on 4 vCPUs (AMD EPYC).", "Our DFT code, r²SCAN DFPT Γ-point phonons, permittivity and Born charges with their ground state (18 atoms, 48 k-points, further k-points of its own for the field's response): 83 s on 16 vCPUs (AMD EPYC).", "pydefect, finite-size charge corrections, 22 runs: 2 to 3 s each on 4 vCPUs (AMD EPYC), summing to 52 s.", "Its runs, timed or not, include those on the perfect crystal, and any on an element, but not those behind its hull of competing phases."]}}